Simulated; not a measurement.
{"formula": "ZrSn2", "space_group": "P6_222", "property": "optical response and colour of a metal", "method": {"name": "r²SCAN", "program": "dft", "known_error": "In our tests on 21 metals, its reflectance near 633 nm missed the measured one by 4 percentage points in the median, but by 19 to 28 in copper, TiN and AuAl₂, and in an earlier test by 38 in VN."}, "notes": ["The spectrum is that of independent particles, without local fields or spin–orbit coupling. The free electrons' damping isn't calculated, but taken as 0.1 eV. The transitions between bands are smeared by 0.1 eV, and their lifetimes, which would smooth peaks and dips, are left out.", "A reflectance is a flat surface's at normal incidence, and the colour is that of its mirror reflection in daylight. They and ε are means over polarisations. The film is free-standing and has that mean ε, and the sunlight is AM1.5G. The sphere is far smaller than the wavelength, and a value for a range is a mean over photon energy. The dip is the lowest clear local minimum from 390 to 750 nm, and its place is only rough.", "The lowest plasmon is taken as the first energy at which ε₁ rises through zero with an ε₂ under 2, or under 5 if that zero is sharp. The strongest peak of energy loss can lie far higher. Over 8 eV ε₁ often grazes zero, so the plasmon can be many eV wide, and another zero could have counted. Its energy hasn't been tested against measurement."], "caution": "The crystal's structure or ground state is in some doubt; see the notes after the results.", "values": {"unscreened_plasma_energy_of_free_electrons_eV": 4.37, "least_unscreened_plasma_energy_over_polarisations_eV": 4.11, "polarisation_of_plasmon_and_onset": "none, as they are those of the mean ε", "lowest_plasmon_eV": 15.35, "interband_onset_eV": null, "reflectance_percent": {"450 nm": 53, "550 nm": 55, "633 nm": 56, "650 nm": 57}, "permittivity_at_633_nm": {"ε1": 2.2, "ε2": 24}, "dip_in_reflectance": {"wavelength_nm": 580, "reflectance_percent": 53}, "interband_ε2": {"0.5 eV": 41, "0.75 eV": 27, "1 eV": 33, "1.25 eV": 27, "1.5 eV": 26, "2 eV": 23, "3 eV": 17, "5 eV": 16}, "colour_CIELAB": {"L*": 79, "a*": -2, "b*": 2, "C*": 3}, "sunlight_absorbed_by_an_opaque_piece_percent": 42, "daylight_through_a_10_nm_film_percent": 18, "width_of_hyperbolic_range_eV": 0.0, "absorption_of_a_small_sphere_in_water_um2_per_um3": {"400 to 700 nm": 12, "700 to 1350 nm": 4.5}, "mean_interband_ε2_from_800_to_2500_nm": 29}, "structure": {"cell": {"a": 5.547, "c": 7.686}, "sites": [["Zr", "3c", 0.5, 0, 0], ["Sn", "6i", 0.1673, 0.3346, 0]], "relaxed_in": "r²SCAN", "starting_structure": "a calculated one from the Open Quantum Materials Database"}, "ground_state": {"method": "r²SCAN", "program": "dft", "energy_above_hull_meV_per_atom": 7, "magnetic_order": "none"}, "notes_on_the_results": {"notes": ["The free electrons' plasma energy is 4.37 eV (4.5 across c and 4.1 along c). The mean ε₁ first rises through zero at 0.85 eV, but with an ε₂ of 34 that is too damped to count as a plasmon. The lowest zero that is sharp, or has little loss, is the plasmon at 15.35 eV.", "The mean ε₂ of the transitions between bands is already over 1 at 0.3 eV, the lowest energy that is looked at, so no onset is given. A clear window, in which it stays under 1 just above the plasmon, is looked for only where the plasmon lies under 5 eV.", "At 633 nm, by axis, ε is −1.1 + 24i across c and 8.8 + 26i along c. Depending on the polarisation, it reflects 57% across c and 54% along c, a contrast of 3 points.", "The absorption of a small sphere of it in water has no strong, clear peak between 0.5 and 5 eV, but rises to 33 μm² per μm³ by 5 eV. The sphere's plasmon needs ε₁ near −3.5 and a small ε₂.", "From 2.33 eV to 4.69 eV, ε₁ is negative for one polarisation and positive for another, and that is the widest of several such stretches. But to count as hyperbolic it has to be larger in size than ε₂ in both, and no such range is 0.05 eV wide. Within that stretch it comes nearest at 2.68 eV, where ε is −4.1 + 17i across c and 5.0 + 20i along c.", "The remaining notes are on the crystal's structure and ground state.", "The crystal lies 7 meV per atom above another structure of this formula, one from the Materials Project in space group Fddd."]}, "run_times": {"this_property": ["r²SCAN single point with independent-particle optics (9 atoms, 384 k-points, 135 bands, k·p interpolation between the k-points): 87 s on 4 vCPUs (Intel Xeon)."]}}